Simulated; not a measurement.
{"formula": "LiGa(PO4)F", "space_group": "P-1", "property": "refractive index and optical absorption", "method": {"name": "r²SCAN by independent particles, moved to HSE06's gap, without excitons, local fields, phonons or spin–orbit coupling", "program": "dft", "known_error": "In our tests on 54 crystals with direct gaps over 1.2 eV, it missed the refractive index measured below the gap by 3% on average, while Abbe numbers were about a quarter too high, and absorption near the edge was often only half the measured."}, "notes": ["The onsets share the error of HSE06's gap. In our tests on 19 crystals other than halides to which it gave over 6 eV, HSE06 missed the measured gap, mostly an edge of absorption, by 0.65 eV on average, and was usually too narrow.", "The remaining notes are on the crystal's structure and ground state.", "The gap in r²SCAN is typically 20 to 30% too narrow, by our tests."], "values": {"refractive_index_at_long_wavelengths": 1.61, "electronic_permittivity": 2.59, "refractive_index_at_589_nm": 1.62, "refractive_index_at_589_nm_by_polarisation": {"at 9° from c": 1.61, "at 42° from a": 1.62, "at 21° from b": 1.63}, "birefringence_at_long_wavelengths": 0.026, "birefringence_at_589_nm": 0.027, "abbe_number": 83, "onset_of_direct_absorption_at_1_per_μm_eV": 7.61, "onset_above_band_gap_eV": 0.94, "onset_of_direct_absorption_at_10_per_μm_eV": 8.35, "direct_absorption_at_589_nm_per_μm": 0, "efficiency_of_an_ideal_solar_cell_0.5_μm_thick_by_direct_absorption_percent": 0.0}, "structure": {"cell": {"a": 5.097, "b": 5.222, "c": 7.155, "alpha": 107, "beta": 108.61, "gamma": 98.35}, "sites": [["Li", "2i", 0.2729, 0.6195, 0.1959], ["Ga", "1a", 0, 0, 0], ["Ga", "1b", 0, 0, 0.5], ["P", "2i", 0.3216, 0.6441, 0.7614], ["O", "2i", 0.1152, 0.6655, 0.8826], ["O", "2i", 0.2551, 0.7909, 0.604], ["O", "2i", 0.3067, 0.3367, 0.6548], ["O", "2i", 0.3668, 0.2398, 0.0766], ["F", "2i", 0.1278, 0.934, 0.2637]], "relaxed_in": "r²SCAN", "starting_structure": "a calculated one from the Materials Project"}, "ground_state": {"method": "r²SCAN", "program": "dft", "energy_above_hull_meV_per_atom": 0, "magnetic_order": "none"}, "notes_on_the_results": {"notes": ["Every transition is moved up by 1.23 eV, which makes the least direct gap 6.67 eV, as in HSE06. That is also its band gap.", "The transition across r²SCAN's least direct gap, at Γ, is forbidden or nearly so: its Kane energy 2|p|²/m is under 0.01 eV. The first transition at that point whose mean Kane energy is 1 eV or more lies 1.44 eV higher.", "Direct absorption that is under 1 per μm, but can still matter in a thick piece, begins at the least direct gap of 6.67 eV.", "Some polarisation reaches 1 per μm at 7.29 eV, and at 7.78 eV all of them do, a spread of 0.50 eV. The first polarisation lies at 57° from c and the last at 30° from b, 85° apart.", "Up to 14 eV, the mean ε₂, smoothed by 0.1 eV, has peaks of 1.4 at 9.5 eV and 3.2 at 13.4 eV."]}, "run_times": {"this_property": ["HSE06 single point with band energies (16 atoms, 45 k-points, bands at 9 k-points): 19 s on 16 vCPUs (Intel Xeon).", "r²SCAN single point with independent-particle optics (16 atoms, 120 k-points, 60-point k-mesh for the optics, 93 bands, k·p interpolation between the k-points): 18 s on 16 vCPUs (Intel Xeon).", "r²SCAN single point with independent-particle optics (16 atoms, 120 k-points, 1 k-point for the optics, 28 empty bands): 9 s on 16 vCPUs (Intel Xeon).", "Together these used 12 vCPU-minutes."]}}